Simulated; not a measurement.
{"formula": "Sr2TbRuO6", "space_group": "P2_1/c", "property": "orbital make-up of the electronic states", "method": {"name": "r²SCAN, with Löwdin's projections of the states", "program": "our DFT code", "known_error": "In our tests on 61 crystals, our DFT code and VASP agreed within 0.05 eV on a centre and 1 point on a share nine times in ten, but another choice of orbitals often changes a share by 10 to 60% of itself, and typically moves a centre by 0.1 eV, or by 0.3 for an early metal's d and 0.7 for a metal's p."}, "notes": ["Our DFT code projects the states on free atoms' orbitals, made orthogonal by Löwdin's method, and our own script averages over energy, so counts and shares are approximate.", "A shell's centre is the mean energy of the middle 80% of its filled states, over all its element's atoms, and its marks are the means around their 10% and 90% points. Its count includes its share of the bonds, so a formally empty shell has one too.", "What a shell has below the lowest energy that is counted, as in the 2s bands of N, O and F, is left out, so its count can be short.", "Energies are from the valence-band top, and states are counted down to −12 eV. A shell may have gaps between its marks, so its centre is a mean and needn't be a level. Weight in a distant band can pull a mark far out, and the centre too.", "The shares of the highest filled and the lowest empty state are means over any states that are degenerate with them. Those within 0.3 eV can differ, since a flatter band nearby can outweigh that state.", "The rest of the states lies in shells that aren't named, such as most elements' outer s, or in no orbital, as between the atoms. Most metals' empty p shells aren't projected on, so their neighbours' counts and shares take in part of that weight.", "The empty d shell of Sr is projected on for the shares, and not for the counts.", "The d shells of Sr and Tb are wide enough to take in part of the neighbours' states, so their weight in the filled states can be too high.", "The remaining notes are on the crystal's structure and ground state.", "Tb is calculated as trivalent, with its 4f electrons held in the core, so their moment and levels are left out. Its PAW file is pslibrary's, regenerated with an added f projector that was set by agreement with VASP.", "Tb's filled 4f level can really lie above the anions' bands, and narrow the gap greatly.", "r²SCAN can choose the wrong magnetic order, or give one to a crystal that really has none."], "caution": "The crystal's structure or ground state is in some doubt; see the notes after the results.", "structure": {"cell": {"a": 5.777, "b": 5.828, "c": 9.99, "beta": 124.94}, "sites": [["Sr", "4e", 0.259, 0.0357, 0.7507], ["Tb", "2a", 0, 0, 0], ["Ru", "2d", 0.5, 0, 0.5], ["O", "4e", 0.1931, 0.019, 0.2677], ["O", "4e", 0.2703, 0.698, 0.0386], ["O", "4e", 0.3459, 0.23, 0.0408]], "relaxed_in": "r²SCAN", "starting_structure": "a measured one from the Crystallography Open Database"}, "values": {"filled_shells": {"Tb 5d": {"electrons_per_atom": 1.4, "centre_eV": -3.04, "lower_mark_eV": -5.3, "upper_mark_eV": -1.3}, "Ru 4d": {"electrons_per_atom": 5.5, "centre_eV": -4.15, "lower_mark_eV": -5.5, "upper_mark_eV": -0.3}, "O 2p": {"electrons_per_atom": 5.0, "centre_eV": -2.48, "lower_mark_eV": -4.9, "upper_mark_eV": -0.9}}, "shares_within_0.3_eV_of_the_valence_band_top_percent": {"O 2p": 55, "Ru 4d": 38, "Sr 4d": 3, "Tb 5d": 1, "the rest": 3}, "shares_within_0.3_eV_of_the_conduction_band_bottom_percent": {"Ru 4d": 66, "O 2p": 21, "Tb 5d": 9, "Sr 4d": 3, "the rest": 2}, "shares_of_the_highest_filled_state_percent": {"O 2p": 56, "Ru 4d": 38, "Sr 4d": 3, "Tb 5d": 1, "the rest": 2}, "shares_of_the_lowest_empty_state_percent": {"Ru 4d": 68, "O 2p": 15, "Tb 5d": 12, "Sr 4d": 3, "the rest": 2}}, "ground_state": {"method": "r²SCAN", "program": "our DFT code", "energy_above_hull_meV_per_atom": 0, "magnetic_order_without_4f_moments": "antiferromagnetic"}, "notes_on_the_results": {"notes": ["The remaining notes are on the crystal's structure and ground state.", "Without a U, the gap in r²SCAN of a compound with moments on an open d shell can be several times too narrow.", "The ground state leaves out spin–orbit coupling, which is strong on Ru, and can change or remove the moments, and with them the order and any gap."]}, "run_times": {"this_property": ["Our DFT code, r²SCAN single point with density of states, 2 runs (20 atoms, 75 k-points, 700-point k-mesh for the density of states, spin-polarised): 2.1 to 2.2 min each on 16 vCPUs (AMD EPYC).", "Of these, the runs added for the analysis of the shells (methods run: r²SCAN) used 34 vCPU-minutes.", "Of these, the runs added for the analysis of the band edges (methods run: r²SCAN) used 35 vCPU-minutes.", "A calculation may also rest on runs that weren't added for it."]}}